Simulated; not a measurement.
{"series": "Sharp joins with Ti-terminated Ti5Si3(10-10)", "what_changes": "the other conductor, and with it the match of the lattices", "about": "These values are gathered from the members' own records, and the series may have further members that aren't given here. A pair of members is compared in the methods that have both. The methods disagree on it if two put it in opposite orders, each by more than any stated margin, and it's otherwise too close to tell if one is within that margin. Signs are counted likewise. A percentage is null where the mean size is within the margin. Agreement between methods doesn't show that they're right.", "quantities": [{"quantity": "the specific resistance at 300 K, in fΩ m²", "methods_and_checks": ["Landauer transmission at zero bias between perfect leads, by plane-wave DFT, with every method on one structure. The value is 1/G − (1/G₁ + 1/G₂)/2, where G₁ and G₂ are the ballistic conductances of the two leads alone. This method missed its lab check. On sharp joins of 27 pairs of elemental metals, the main method differed from the resistances measured in cold, mostly sputtered multilayers by a factor of 1.8 on average, with 16 too high, and several off by over threefold. A magnet counted by a quarter of the sum of its two spins' resistances. Without the 4 pairs that mix most in those samples the mean factor was 1.6. Where two pairs' measurements differ by over 75%, it ordered them rightly 83% of the time. Through a layer of h-BN it was many orders of magnitude under the one measurement, whose transferred sheet may not have been in clean contact. We found no usable measurement for a conducting liner, a residue or a compound's join."], "members": [{"member": "Cu(111)", "note": "20:3 cells of Cu:Ti5Si3, with their closest rows 3° apart and strains of up to 1.8%. r²SCAN's resistance is with spin, and with moments of up to 0.4 μB at or near the join. Without spin the same structure has 3.26 fΩ m² (4% more). PBEsol and LDA lost those moments, which may be an artefact of r²SCAN, so the value without spin is the one to compare across methods. In PBEsol and LDA: some or all of the moments that the run started with faded. The largest moment between the leads is 0.4 μB in r²SCAN, 0.0 μB in PBEsol and 0.0 μB in LDA. Other forms, in r²SCAN: 3.18 (0.02 J/m² higher).", "r²SCAN": 3.15, "PBEsol": 3.1, "LDA": 3.09}, {"member": "Mo(110)", "note": "11:2 cells of Mo:Ti5Si3, with their closest rows 8° apart and strains of up to 1.1%.", "r²SCAN": 3.14, "PBEsol": 3.04, "LAK": 3.22}, {"member": "Ru(0001)", "note": "17:3 cells of Ru:Ti5Si3, with their closest rows 13° apart and strains of up to 2.5%.", "r²SCAN": 2.71, "PBEsol": 2.62, "LAK": 2.77}], "agreement": {"margin": 0.02, "all methods": {"on_each_member's_sign": {"agree": 3, "disagree": 0}, "on_each_pair's_order": {"agree": 2, "disagree": 0, "too_close_to_tell": 1}}, "PBEsol against r²SCAN": {"on_each_member's_sign": {"agree": 3, "disagree": 0}, "on_each_pair's_order": {"agree": 2, "disagree": 0, "too_close_to_tell": 1}, "mean_difference": -0.08, "mean_absolute_difference_as_percent_of_the_mean_size": 2.7, "mean_absolute_difference_in_changes_between_members_as_percent_of_their_mean_size": 11.4}, "LAK against r²SCAN": {"on_each_member's_sign": {"agree": 2, "disagree": 0}, "on_each_pair's_order": {"agree": 1, "disagree": 0}, "mean_difference": 0.07, "mean_absolute_difference_as_percent_of_the_mean_size": 2.4, "mean_absolute_difference_in_changes_between_members_as_percent_of_their_mean_size": 4.7}}}, {"quantity": "the work of adhesion (the least, where several interfaces were parted), in J/m²", "methods_and_checks": ["Plane-wave DFT, at 0 K, with the other methods as single points. Works of adhesion missed our lab check, on 12 similar pairs, nearly all with Cu. Clean cells at 0 K differed from the measurements, most of which were made hot, by 99% of their size on average (10 too high)."], "members": [{"member": "Cu(111)", "note": "20:3 cells of Cu:Ti5Si3, with their closest rows 3° apart and strains of up to 1.8%.", "r²SCAN": 3.02, "PBEsol": 3.33, "RPBE": 2.45}, {"member": "Mo(110)", "note": "11:2 cells of Mo:Ti5Si3, with their closest rows 8° apart and strains of up to 1.1%.", "r²SCAN": 4.1, "PBEsol": 4.48, "RPBE": 3.62}, {"member": "Ru(0001)", "note": "17:3 cells of Ru:Ti5Si3, with their closest rows 13° apart and strains of up to 2.5%.", "r²SCAN": 4.68, "PBEsol": 5.0, "RPBE": 4.03}], "agreement": {"margin": 0.05, "all methods": {"on_each_member's_sign": {"agree": 3, "disagree": 0}, "on_each_pair's_order": {"agree": 3, "disagree": 0}}, "PBEsol against r²SCAN": {"on_each_member's_sign": {"agree": 3, "disagree": 0}, "on_each_pair's_order": {"agree": 3, "disagree": 0}, "mean_difference": 0.337, "mean_absolute_difference_as_percent_of_the_mean_size": 8.6, "mean_absolute_difference_in_changes_between_members_as_percent_of_their_mean_size": 4.2}, "RPBE against r²SCAN": {"on_each_member's_sign": {"agree": 3, "disagree": 0}, "on_each_pair's_order": {"agree": 3, "disagree": 0}, "mean_difference": -0.567, "mean_absolute_difference_as_percent_of_the_mean_size": 14.4, "mean_absolute_difference_in_changes_between_members_as_percent_of_their_mean_size": 10.2}}}]}